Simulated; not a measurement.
{"formula": "AgSb2F12", "space_group": "P-1", "property": "a calculation that gave no result", "of": {"calculation": "a core-hole calculation", "settings": {"element": "Ag", "functional": "hse06"}}, "method": {"name": "a core-hole calculation in HSE06, for the crystal as relaxed in r²SCAN+rVV10", "program": "dft"}, "notes": ["The remaining notes are on the crystal's structure and ground state.", "Without a U, the gap in r²SCAN+rVV10 of a compound with moments on an open d shell can be several times too narrow.", "r²SCAN+rVV10 can choose the wrong magnetic order, or give one to a crystal that really has none."], "caution": "The crystal's structure or ground state is in some doubt; see the notes after the results.", "structure": {"cell": {"a": 5.01, "b": 5.343, "c": 8.515, "alpha": 76.81, "beta": 89.74, "gamma": 68.05}, "sites": [["Ag", "1a", 0, 0, 0], ["Sb", "2i", 0.2392, 0.5262, 0.7273], ["F", "2i", 0.1507, 0.2515, 0.2742], ["F", "2i", 0.1736, 0.2762, 0.6274], ["F", "2i", 0.1991, 0.2896, 0.9352], ["F", "2i", 0.3068, 0.7428, 0.8704], ["F", "2i", 0.3091, 0.7527, 0.546], ["F", "2i", 0.3623, 0.6954, 0.2214]], "relaxed_in": "r²SCAN+rVV10", "starting_structure": "a measured one from the Crystallography Open Database"}, "ground_state": {"method": "r²SCAN+rVV10", "program": "dft", "energy_above_hull_meV_per_atom": 0, "magnetic_order": "antiferromagnetic", "kind_of_order_is_decided_in_this_method": false}, "notes_on_the_results": {"notes": ["It was stopped before it finished.", "The remaining notes are on the crystal's structure and ground state.", "Its volume ends 7% smaller than in the measured structure from which it began. The calculation leaves out thermal and zero-point expansion.", "The magnetic order is undecided, since the lowest states are too close to rank with confidence.", "The gap depends on the order: in r²SCAN+rVV10 and on the same k-points, another state, with a net moment of 1.0 μB per formula unit, has a gap that is 0.10 eV narrower."]}, "run_times": {"this_calculation": ["HSE06 single point (30 atoms, 24 k-points, spin-polarised): 59 s on 16 vCPUs (AMD EPYC).", "PBEsol+U DFPT permittivity and Born charges with their ground state (30 atoms, 80 k-points, further k-points of its own for the field's response, spin-polarised): 2.1 min on 16 vCPUs (AMD EPYC).", "pydefect, image-charge correction: 2 s on 4 vCPUs (AMD EPYC).", "HSE06 ΔSCF core-level binding energy from a ground state and a core-hole run, unfinished (60 atoms, 12 k-points, spin-polarised): 6.0 h on 32 vCPUs (AMD EPYC).", "Together these used 193 vCPU-hours."]}}